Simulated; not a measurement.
{"formula": "FeScIn2O6", "space_group": "R3", "property": "magnetic ordering temperature, exchange couplings and magnons", "method": {"name": "r²SCAN+U (U = 2.5 eV on Fe) fit to collinear orders' energies, with a classical Monte Carlo", "program": "The DFT code and UppASD 6.0.2", "known_error": "On oxides and fluorides with a U it was mostly too low, and came within a quarter of the measured ordering temperature for 7 of 9 in our first test but only 1 of 11 in a second, where it gave 0.1 to 2 times the measured one, and it was far too high for a ferromagnetic iodide."}, "notes": ["The couplings are from the energies of collinear orders, with the relaxed crystal held. 14 runs were made, in cells of up to 40 atoms. The k-meshes have 24 to 49 points.", "The magnons are from linear spin-wave theory without anisotropy.", "The Curie–Weiss temperature is much rougher than an ordering temperature, and can have the wrong sign where couplings compete.", "A coupling's neighbours are the number of such pairs that an atom of its first site has, on average.", "With the same couplings, quantum spins S would have mean-field and Curie–Weiss temperatures (S + 1)/S times as large as these classical ones.", "With a U the couplings and magnons may still be too strong. Classical spins order too low, which can hide that in the temperature.", "The remaining notes are on the crystal's structure and ground state.", "In our tests on oxides, the gap in r²SCAN with a U missed measured ones by 0.5 eV on average, and was about as often too wide as too narrow.", "r²SCAN+U can choose the wrong magnetic order, or give one to a crystal that really has none."], "structure": {"cell": {"a": 5.354, "c": 14.276}, "sites": [["Fe", "3a", 0, 0, 0], ["Sc", "3a", 0, 0, 0.4984], ["In", "3a", 0, 0, 0.2136], ["In", "3a", 0, 0, 0.7123], ["O", "9b", 0.0159, 0.3768, 0.2695], ["O", "9b", 0.0183, 0.7146, 0.1005]], "relaxed_in": "r²SCAN+U (U = 2.5 eV on Fe)", "starting_structure": "a calculated one from the Alexandria database"}, "values": {"neel_temperature_K": 4.9, "mean_field_temperature_K": 6.4, "curie_weiss_temperature_K": -9.5, "model_keeps_the_order": true, "magnon_bandwidth_meV": 0.76, "fastest_magnon_speed_km_per_s": 0.51, "mean_spins_with_what_they_induce_μB": {"Fe": 5.0}, "chief_couplings": [{"pair": "Fe–Fe", "distance_Å": 5.35, "neighbours": 6, "spins": "67% opposed", "J_meV": -0.11}, {"pair": "Fe–Fe", "distance_Å": 5.67, "neighbours": 6, "spins": "33% opposed", "J_meV": -0.02}, {"pair": "Fe–Fe", "distance_Å": 7.8, "neighbours": 6, "spins": "opposed", "J_meV": -0.23}, {"pair": "Fe–Fe", "distance_Å": 9.27, "neighbours": 6, "spins": "67% opposed", "J_meV": -0.04}]}, "ground_state": {"method": "r²SCAN+U", "program": "dft", "energy_above_hull_meV_per_atom": 55, "magnetic_order": "antiferromagnetic"}, "notes_on_the_results": {"notes": ["They are fitted to E = −Σ J e·e over pairs of unit vectors, so a positive J favours parallel spins. There are 4 couplings, out to 9.3 Å, which take in those of longer bonds. The fit misses the energies by 0.01 meV per spin, where those energies span 2.1 meV per spin.", "All of one atom's couplings add up to: Fe +1.66 meV. In such a sum each counts as positive where it favours this order. In the model, parallel spins lie 2.1 meV per spin above this order, with the structure held.", "In the model this order is stable against every small turn, so no spiral, canting or other order lies lower."]}, "run_times": {"this_property": ["r²SCAN+U single point, 12 runs (spin-polarised): from 12 s (20 atoms, 36 k-points) to 33 s (40 atoms, 3×3×3 k-mesh) on 16 vCPUs (AMD EPYC), summing to 4.1 min.", "r²SCAN+U single point, 2 runs (20 atoms, 49 k-points, spin-polarised): 17 to 20 s each on 4 vCPUs (AMD EPYC).", "UppASD, classical Heisenberg Monte Carlo temperature scan with the model's ground state and spin waves (2 spins and 24 couplings per cell, supercells of some thousands of spins): 23 s on 16 vCPUs (AMD EPYC).", "Together these used 74 vCPU-minutes."]}}